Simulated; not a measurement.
{"formula": "KCr2SnO8", "space_group": "P1", "property": "magnetic ground state among collinear orders", "method": {"name": "r²SCAN+U (U = 1 eV on Cr)", "program": "dft", "known_error": "On oxides and halides with a U in our tests, it told rightly whether a magnet has a net moment or is an antiferromagnet in 158 of 184, missed measured ordered moments by 0.3 μB on average, and gave an order to 10 of 11 that really have none. Its competing phases and elements may have used any of our builds. Put on one zero, their energies agreed within 0.13 meV per atom in nine of ten, but about one magnetic run in fifty ended in another state."}, "notes": ["The moments are spins alone, and a site's is that within a sphere whose radius is about 0.4 of its atom's shortest bond.", "A label such as Cr2 counts that element's sites, in the structure's order.", "The values with spin–orbit coupling rest on a further run, with no atom moved and the spins started along c. All the others leave it out.", "With a U, an order of the d orbitals can distort a crystal far more than it really does."], "caution": "Some of these results are doubtful; see the notes after them.", "values": {"magnetic_order": "antiferromagnetic", "kind_of_order_is_decided_in_this_method": true, "net_moment_μB_per_formula_unit": 0.0, "site_moments_μB": {"Cr2": [0.69, -0.69], "O5": [0.06, -0.06]}, "with_spin_orbit": {"sizes_of_spin_moments_μB": {"Cr": {"from": 0.02, "to": 0.69}}}, "without_it_on_the_same_k_points": {"sizes_of_spin_moments_μB": {"Cr": {"from": 0.02, "to": 0.69}}}, "list_of_orders": [{"order": "the ground state's order (spins opposed in all of the Cr2–Cr2 pairs at 5.16 Å, none at 5.25 Å and none at 7.67 Å)", "energy_meV_per_magnetic_atom": -9.8}, {"order": "spins opposed in all of the Cr2–Cr2 pairs at 5.16 Å, none at 5.25 Å and all at 7.67 Å", "energy_meV_per_magnetic_atom": -9.7}, {"order": "spins opposed in all of the Cr2–Cr2 pairs at 5.16 Å, all at 5.25 Å and none at 7.67 Å", "energy_meV_per_magnetic_atom": -4.8}, {"order": "spins opposed in all of the Cr2–Cr2 pairs at 5.16 Å, all at 5.25 Å and all at 7.67 Å", "energy_meV_per_magnetic_atom": -4.7}, {"order": "parallel spins", "energy_meV_per_magnetic_atom": 0}]}, "structure": {"cell": {"a": 5.16, "b": 5.247, "c": 7.671, "alpha": 88.41, "beta": 88.91, "gamma": 61.38}, "sites": [["K", "1a", 0, 0, 0], ["Cr", "1a", 0.3282, 0.3424, 0.2663], ["Cr", "1a", 0.6399, 0.6619, 0.7353], ["Sn", "1a", 0.9847, 0.9975, 0.5114], ["O", "1a", 0.0763, 0.6676, 0.333], ["O", "1a", 0.2513, 0.0843, 0.3386], ["O", "1a", 0.2939, 0.7164, 0.6768], ["O", "1a", 0.3239, 0.3473, 0.0594], ["O", "1a", 0.6432, 0.7129, 0.9403], ["O", "1a", 0.6637, 0.9397, 0.6226], ["O", "1a", 0.6649, 0.2687, 0.3281], ["O", "1a", 0.9041, 0.3268, 0.6715]], "relaxed_in": "r²SCAN+U (U = 1 eV on Cr)", "starting_structure": "a calculated one from the Alexandria database"}, "ground_state": {"method": "r²SCAN+U", "program": "dft", "energy_above_hull_meV_per_atom": 97}, "notes_on_the_results": {"notes": ["By their coarse meshes of k-points, the list's energies can be several meV off.", "The crystal's relaxation began in space group P-3 with 12 atoms in the primitive cell, and didn't keep that symmetry.", "Spins are opposed in all of the Cr2–Cr2 pairs at 5.16 Å and in none at 5.25 Å. The spins form alternating (100) layers, 4.5 Å apart.", "This is the lowest state found from 18 collinear starts. The list's distances and energies, per magnetic atom, are from rougher runs with fewer k-points, on the structure relaxed from parallel spins. With the full k-points, and relaxed only where that promised a gain, this state lies 9.7 meV per magnetic atom below parallel spins. Relaxing this order promised next to no gain, so its structure is the one to which the parallel start relaxed. The list leaves out further states, from −1.0 up. The atoms that count as magnetic here are half of the Cr.", "The electrons with a U may settle in several states, and this is the lowest that a search found in this cell. The orbitals with a U have less symmetry than the starting structure, and the atoms were free to follow.", "In our tests on oxides of tetravalent or pentavalent Cr, so narrow a gap in r²SCAN with a U was typically a quarter of HSE06's. So it may be several times too narrow, though the only one that we could set against measurement was too wide."]}}